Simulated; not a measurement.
{"formula": "Sc3Ni2RuGa3", "space_group": "P-62m", "property": "Mössbauer parameters", "of": {"nucleus": "99Ru"}, "method": {"name": "r²SCAN", "program": "dft", "known_error": "In our tests its isomer shifts missed 11 measured ones by 0.06 mm/s on average, of a range of 1.9."}, "notes": ["The parameters are for atoms at rest. Velocities are for the γ ray of 89.4 keV. The coupling is eQVzz, for the excited level's tabulated quadrupole moment Q of +231 mb (Stone, IAEA, INDC(NDS)-0833, 2021).", "The isomer shift is against Ru metal, from the density at the nucleus by a straight line that is fitted to the measured shifts of 11 sites. Four of those are complex ions, which we calculated in salts of our own choice. We haven't compared this nucleus's calculated couplings with measured ones."], "values": {"sites": {"Ru": {"isomer_shift_mm_per_s": -0.34, "quadrupole_coupling_mm_per_s": 0.56, "Vzz_1e21_V_per_m2": 7.23, "asymmetry": 0, "Vzz_axis": "along c"}}}, "structure": {"cell": {"a": 7.108, "c": 3.236}, "sites": [["Sc", "3f", 0.3903, 0, 0], ["Ni", "2d", "1/3", "2/3", 0.5], ["Ru", "1a", 0, 0, 0], ["Ga", "3g", 0.715, 0, 0.5]], "relaxed_in": "r²SCAN", "starting_structure": "a calculated one from the Open Quantum Materials Database"}, "ground_state": {"method": "r²SCAN", "program": "dft", "energy_above_hull_meV_per_atom": 27, "magnetic_order": "none"}, "notes_on_the_results": {"notes": ["By Löwdin's projections, Ru's d orbitals hold 7.54 electrons, and dxy + dx²−y² − (dxz + dyz)/2 − dz² is +0.31, with z along the axis of Vzz. These counts move charge from anions to cations, so they compare only between sites with like neighbours, and to about 0.03 electron. A positive imbalance makes Vzz more positive, but uneven p orbitals, which aren't counted, often outweigh it."]}, "run_times": {"this_property": ["r²SCAN single point with electric field gradients (9 atoms, 3,600 k-points): 23 s on 16 vCPUs (AMD EPYC).", "r²SCAN single point with electric field gradients (9 atoms, 1,620 k-points): 46 s on 4 vCPUs (AMD EPYC).", "r²SCAN single point (9 atoms, 735 k-points): 38 s on 4 vCPUs (AMD EPYC).", "Together these used 12 vCPU-minutes."]}}